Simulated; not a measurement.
{"formula": "LiRuSn4", "space_group": "I4/mcm", "property": "orbital make-up of the electronic states", "method": {"name": "r²SCAN, with Löwdin's projections of the states", "program": "our DFT code", "known_error": "In our tests on 61 crystals, our DFT code and VASP agreed within 0.05 eV on a centre and 1 point on a share nine times in ten, but another choice of orbitals often changes a share by 10 to 60% of itself, and typically moves a centre by 0.1 eV, or by 0.3 for an early metal's d and 0.7 for a metal's p."}, "notes": ["Our DFT code projects the states on free atoms' orbitals, made orthogonal by Löwdin's method, and our own script averages over energy, so counts and shares are approximate.", "A shell's centre is the mean energy of the middle 80% of its filled states, over all its element's atoms, and its marks are the means around their 10% and 90% points. Its count includes its share of the bonds, so a formally empty shell has one too.", "Energies are from the Fermi level, and states are counted down to −12 eV, or −17 for Sn 5s and Sn 5p. A shell may have gaps between its marks, so its centre is a mean and needn't be a level. Weight in a distant band can pull a mark far out, and the centre too.", "Densities of states are of both spins, and are converged to about 5%, except beside narrow peaks and in dips. Those at the Fermi level are averaged over about 0.1 eV, so beside a steep edge they take in its tail.", "The rest of the states lies in shells that aren't named, such as most elements' outer s, or in no orbital, as between the atoms. Most metals' empty p shells aren't projected on, so their neighbours' counts and shares take in part of that weight.", "These states are calculated without spin–orbit coupling, which would split Sn 5p."], "values": {"filled_shells": {"Ru 4d": {"electrons_per_atom": 7.6, "centre_eV": -2.04, "lower_mark_eV": -4.3, "upper_mark_eV": -0.7}, "Sn 5s": {"electrons_per_atom": 1.5, "centre_eV": -7.03, "lower_mark_eV": -10.1, "upper_mark_eV": -2.5}, "Sn 5p": {"electrons_per_atom": 2.6, "centre_eV": -3.11, "lower_mark_eV": -8.0, "upper_mark_eV": -0.6}}, "states_at_the_fermi_level_per_eV_per_atom": 0.37, "mean_states_per_eV_per_atom_in_ranges_from_the_fermi_level": {"−1.5 to 0 eV": 0.6, "−0.3 to 0 eV": 0.46, "0 to 0.3 eV": 0.25, "0 to 1.5 eV": 0.24}, "shares_at_the_fermi_level_percent": {"Sn 5p": 64, "Ru 4d": 21, "Sn 5s": 9, "the rest": 6}, "states_at_the_fermi_level_per_eV_per_atom_of_its_element": {"Ru 4d": 0.47, "Sn 5s": 0.052, "Sn 5p": 0.36}}, "structure": {"cell": {"a": 6.672, "c": 11.15}, "sites": [["Li", "4c", 0, 0, 0], ["Ru", "4a", 0, 0, 0.25], ["Sn", "16l", 0.1594, 0.6594, 0.138]], "relaxed_in": "r²SCAN", "starting_structure": "a measured one from the Crystallography Open Database"}, "ground_state": {"method": "r²SCAN", "program": "our DFT code", "energy_above_hull_meV_per_atom": 0, "magnetic_order": "none"}, "notes_on_the_results": {"notes": ["Within 1.5 eV of the Fermi level the density of states, per eV and atom and averaged over about 0.1 eV, is highest (0.91) at −0.90 eV. Within 1.5 eV of the Fermi level it is lowest (0.10) at +0.70 eV."]}, "run_times": {"this_property": ["Our DFT code, r²SCAN single point with density of states (12 atoms, 7×7×7 k-mesh, 12×12×12 k-mesh for the density of states): 28 s on 16 vCPUs (AMD EPYC)."]}}